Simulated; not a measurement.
{"formula": "Ba2NdMoO6", "space_group": "C2/m", "property": "refractive index and optical absorption", "method": {"name": "r²SCAN+U by independent particles, moved to HSE06's gap, without excitons, local fields, phonons or spin–orbit coupling", "program": "our DFT code", "known_error": "We have no test on magnets or with 4f electrons held in the core, and in our tests on 54 other crystals with direct gaps over 1.2 eV, it missed the refractive index measured below the gap by 3% on average."}, "notes": ["In a magnet one shift for all transitions is crude, and those within an ion's own shell, which colour many such crystals, are missing. The 4f electrons of Nd are held in the core, so every transition from or to them is missing, and the real crystal can absorb light below these onsets.", "The onsets share the error of HSE06's gap. In our one test on a magnet of a 4d or 5d metal HSE06's gap was about 2 eV wider than the measured one, and in 44 magnetic insulators of 3d metals it missed by 0.7 eV on average.", "The remaining notes are on the crystal's structure and ground state.", "A measured crystal that otherwise matches it is reported with a distortion to a lower symmetry, which the calculated one lacks.", "Nd is calculated as trivalent, with its 4f electrons held in the core, so their moment and levels are left out. Its PAW file is pslibrary's, regenerated with an added f projector that was set by agreement with VASP.", "The gap in r²SCAN+U may be too narrow, but a U on Mo or W can also open a gap in a crystal that is really a metal.", "r²SCAN+U can choose the wrong magnetic order, or give one to a crystal that really has none.", "A U can give moments to a compound with one d electron that really has none, as it does the metal SrVO₃, and VO₂, whose ions really pair.", "With a U, an order of the d orbitals can distort a crystal far more than it really does."], "caution": "Some of these results are doubtful; see the notes after them.", "structure": {"cell": {"a": 10.367, "b": 6.083, "c": 6.123, "beta": 125.72}, "sites": [["Ba", "4i", 0.248, 0, 0.7407], ["Nd", "2a", 0, 0, 0], ["Mo", "2d", 0, 0.5, 0.5], ["O", "4i", 0.2771, 0, 0.217], ["O", "8j", 0.0331, 0.266, 0.3028]], "relaxed_in": "r²SCAN+U (U = 2.7 eV on Mo)", "starting_structure": "a calculated one from the Materials Project"}, "values": {"refractive_index_at_long_wavelengths": 2.19, "electronic_permittivity": 4.82, "refractive_index_at_589_nm": 2.28, "refractive_index_at_589_nm_by_polarisation": {"at 25° from a": 2.26, "at 20° from b": 2.27, "at 50° from c": 2.32}, "birefringence_at_long_wavelengths": 0.054, "birefringence_at_589_nm": 0.069, "abbe_number": null, "onset_of_direct_absorption_at_1_per_μm_eV": 3.08, "onset_above_band_gap_eV": 1.82, "onset_of_direct_absorption_at_10_per_μm_eV": 3.14, "direct_absorption_at_589_nm_per_μm": 0.26, "efficiency_of_an_ideal_solar_cell_0.5_μm_thick_by_direct_absorption_percent": 7.2}, "ground_state": {"method": "r²SCAN+U", "program": "our DFT code", "energy_above_hull_meV_per_atom": 4, "magnetic_order_without_4f_moments": "antiferromagnetic"}, "notes_on_the_results": {"notes": ["Every transition is moved up by 0.33 eV, which makes the least direct gap 1.32 eV, as in HSE06. The band gap in HSE06 is 1.26 eV, and without phonons nothing is absorbed between the two.", "The transition across r²SCAN+U's least direct gap is forbidden or nearly so: its Kane energy 2|p|²/m is under 0.01 eV. No transition at that point up to 3.0 eV higher has a mean Kane energy of 1 eV.", "Direct absorption that is under 1 per μm, but can still matter in a thick piece, begins at the least direct gap of 1.32 eV.", "Some polarisation reaches 1 per μm at 3.06 eV, and at 3.20 eV all of them do, a spread of 0.14 eV. The first polarisation lies at 39° from b and the last perpendicular to the bc plane, 85° apart.", "Up to 8 eV, the mean ε₂, smoothed by 0.1 eV, has peaks of 1.4 at 3.2 eV and 4.5 at 5.1 eV.", "Light of 589 nm lies above the direct gap, so the index there is the real part of a complex one, which we haven't tested and which can change fast with the wavelength. The mean index rises by 0.0918 from 656 to 486 nm, for an Abbe number of 14.0, which doesn't count, since the crystal absorbs at or near those wavelengths.", "Sunlight (AM1.5G) offers 37.1 mA/cm² above the band gap of 1.26 eV, of which a film 500 nm thick on a mirror, with no reflection at its front, absorbs 8.4 by direct transitions. With only the radiative loss of a perfect absorber with that gap, a film's efficiency would be 7.2%.", "HSE06 can hold up moments and open a false gap in a compound of a 4d or 5d metal that is really a metal, as many ruthenates and molybdates are.", "The remaining notes are on the crystal's structure and ground state.", "The crystal's relaxation began in space group Fm-3m with 10 atoms in the primitive cell, and didn't keep that symmetry."]}, "run_times": {"this_property": ["Our DFT code, HSE06 single point with band energies, 2 runs (20 atoms, 24 k-points, bands at 6 k-points, spin-polarised): 8.8 to 9.4 min each on 16 vCPUs (AMD EPYC).", "Our DFT code, PBEsol+U single point, 2 runs (20 atoms, 8 k-points, spin-polarised): 12 to 16 s each on 4 vCPUs (AMD EPYC).", "Our DFT code, PBEsol+U search for the lowest filling of the orbitals (20 atoms, 8 k-points, spin-polarised, light settings): 59 s on 4 vCPUs (AMD EPYC).", "Our DFT code, r²SCAN+U single point with independent-particle optics (20 atoms, 108 k-points, 186 bands, k·p interpolation between the k-points, spin-polarised): 2.0 min on 16 vCPUs (AMD EPYC).", "Our DFT code, r²SCAN+U single point with independent-particle optics (20 atoms, 108 k-points, 1 k-point for the optics, 67 empty bands, spin-polarised): 85 s on 16 vCPUs (AMD EPYC).", "Together these used 5.8 vCPU-hours."]}}